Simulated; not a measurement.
{"formula": "Rb2SnS3", "space_group": "C2/m", "property": "orbital make-up of the electronic states", "method": {"name": "r²SCAN+rVV10, with Löwdin's projections of the states", "program": "our DFT code", "known_error": "In our tests on 61 crystals, our DFT code and VASP agreed within 0.05 eV on a centre and 1 point on a share nine times in ten, but another choice of orbitals often changes a share by 10 to 60% of itself, and typically moves a centre by 0.1 eV, or by 0.3 for an early metal's d and 0.7 for a metal's p."}, "notes": ["Our DFT code projects the states on free atoms' orbitals, made orthogonal by Löwdin's method, and our own script averages over energy, so counts and shares are approximate.", "A shell's centre is the mean energy of the middle 80% of its filled states, over all its element's atoms, and its marks are the means around their 10% and 90% points. Its count includes its share of the bonds, so a formally empty shell has one too.", "Energies are from the valence-band top, and states are counted down to −17 eV. A shell may have gaps between its marks, so its centre is a mean and needn't be a level. Weight in a distant band can pull a mark far out, and the centre too.", "The shares of the highest filled and the lowest empty state are means over any states that are degenerate with them. Those within 0.3 eV can differ, since a flatter band nearby can outweigh that state.", "The rest of the states lies in shells that aren't named, such as most elements' outer s, or in no orbital, as between the atoms. At the lowest empty state it is so large that the named shells are a poor description. Most metals' empty p shells aren't projected on, so their neighbours' counts and shares take in part of that weight.", "These states are calculated without spin–orbit coupling, which would split Rb 4p and Sn 5p.", "The remaining notes are on the crystal's structure and ground state.", "The gap in r²SCAN+rVV10 is typically 20 to 30% too narrow, by our tests."], "structure": {"cell": {"a": 13.905, "b": 6.974, "c": 9.815, "beta": 125.46}, "sites": [["Rb", "4i", 0.0815, 0, 0.3648], ["Rb", "4i", 0.3173, 0, 0.1889], ["Sn", "4i", 0.3729, 0, 0.8062], ["S", "4g", 0, 0.2407, 0], ["S", "4i", 0.1924, 0, 0.7736], ["S", "4i", 0.3788, 0, 0.5729]], "relaxed_in": "r²SCAN+rVV10", "starting_structure": "a calculated one, made by putting other elements into a structure from the Materials Project or the Crystallography Open Database and relaxing it with the learned potential PET-OMat"}, "values": {"filled_shells": {"Rb 4p": {"electrons_per_atom": 6.0, "centre_eV": -9.73, "lower_mark_eV": -9.9, "upper_mark_eV": -9.6}, "Sn 5s": {"electrons_per_atom": 1.1, "centre_eV": -7.72, "lower_mark_eV": -13.0, "upper_mark_eV": -5.2}, "Sn 5p": {"electrons_per_atom": 2.0, "centre_eV": null, "lower_mark_eV": null, "upper_mark_eV": -1.7}, "S 3p": {"electrons_per_atom": 4.9, "centre_eV": -1.14, "lower_mark_eV": -3.8, "upper_mark_eV": -0.2}}, "shares_within_0.3_eV_of_the_valence_band_top_percent": {"S 3p": 97, "the rest": 3}, "shares_within_0.3_eV_of_the_conduction_band_bottom_percent": {"S 3p": 41, "Sn 5s": 31, "Sn 5p": 5, "the rest": 24}, "shares_of_the_highest_filled_state_percent": {"S 3p": 98, "Sn 5p": 1, "the rest": 2}, "shares_of_the_lowest_empty_state_percent": {"S 3p": 29, "Sn 5s": 18, "the rest": 53}}, "ground_state": {"method": "r²SCAN+rVV10", "program": "our DFT code", "energy_above_hull_meV_per_atom": 0, "magnetic_order": "none"}, "notes_on_the_results": {"notes": ["Part of Sn 5p lies far down, among the s bands, which pull its lower mark down to −11.6 eV, and can pull its centre too, which comes out at −5.04 eV, so neither is given as a value.", "The highest energy at which Rb 4p holds most of the states is −9.48 eV, and the next band begins 3.40 eV above that."]}, "run_times": {"this_property": ["Our DFT code, r²SCAN+rVV10 single point with density of states (12 atoms, 5×5×5 k-mesh, 10×10×10 k-mesh for the density of states): 75 s on 16 vCPUs (Intel Xeon)."]}}